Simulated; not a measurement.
{"formula": "Ca3Au4Sn2", "space_group": "C2/m", "property": "relaxed structure and formation energy", "method": {"name": "r²SCAN", "program": "our DFT code", "known_error": "On alloys and other crystals with few anions or none in our tests, it missed measured formation enthalpies by 0.05 eV per atom and volumes by 1.5% on average. Its competing phases and elements may have used any of our builds. Put on one zero, their energies agreed within 0.13 meV per atom in nine of ten, but about one magnetic run in fifty ended in another state."}, "notes": ["A learned potential took the relaxation's first steps, and DFT finished it. No distortion of lower symmetry was looked for, except any that an order of spins or orbitals brings, so the crystal may be unstable against one.", "The values with spin–orbit coupling rest on a further run, with no atom moved. All the others leave it out. In our tests on six compounds, our DFT code and VASP differed by 0.01 eV per atom on average in the coupling's effect on the formation energy.", "The hull is built from a list of measured and predicted phases of these elements, in the same method. Most of those were relaxed by a learned potential and then loosely by DFT, which in a few left the potential's cell as it was.", "In our tests the cohesive energies of 22 transition metals missed by 0.4 eV per atom on average, and a compound carries its elements' errors in proportion.", "The states at the Fermi level are averaged over about 0.1 eV.", "A label such as Ca1 counts that element's sites, in the structure's order.", "The formation energy is relative to fcc Ca, fcc Au and grey Sn.", "Our list of phases has no other structure of this formula, so none was compared.", "r²SCAN puts grey tin, the reference for Sn, about 0.1 eV per atom too far below white tin, the metal (against the real difference in Mehl et al., arXiv:2010.07168). So a metal's formation energy can be about 0.1 eV too high for each Sn atom, as our fit to measured intermetallics also finds, with a wide scatter. That changes its energy above the hull only where elemental Sn is a competing phase."], "structure": {"cell": {"a": 11.163, "b": 4.666, "c": 9.048, "beta": 115.48}, "sites": [["Ca", "2a", 0, 0, 0], ["Ca", "4i", 0.3567, 0, 0.3091], ["Au", "4i", 0.0824, 0, 0.4165], ["Au", "4i", 0.2792, 0, 0.9382], ["Sn", "4i", 0.3497, 0, 0.6829]], "relaxed_in": "r²SCAN", "before_relaxation": {"source": "a calculated one from the Alexandria database", "space_group": "C2/m", "cell": {"a": 11.274, "b": 4.7, "c": 9.145, "beta": 116.24}, "sites": [["Ca", "2a", 0, 0, 0], ["Ca", "4i", 0.3566, 0, 0.3093], ["Au", "4i", 0.0805, 0, 0.4155], ["Au", "4i", 0.2799, 0, 0.9383], ["Sn", "4i", 0.3506, 0, 0.684]]}}, "values": {"formation_energy_eV_per_atom": -0.758, "energy_above_hull_meV_per_atom": 32, "cohesive_energy_eV_per_atom": 3.7, "band_gap_eV": 0.0, "states_at_fermi_level_per_eV_per_atom": 0.39, "unenhanced_sommerfeld_coefficient_mJ_per_K2_per_mol_of_atoms": 0.91, "density_g_per_cm3": 8.94, "volume_Å3_per_atom": 23.63, "magnetic_order": "none", "formation_energy_with_spin_orbit_eV_per_atom": -0.77, "band_gap_with_spin_orbit_eV": 0.0, "states_at_fermi_level_with_spin_orbit_per_eV_per_atom": 0.37, "dimensions_of_bonding": 3, "is_polar": false, "nearest_neighbours_Å": {"Au–Sn": 2.72, "Ca–Au": 3.08}, "neighbours": {"Ca1": "8 Au (4 at 3.26, 2 at 3.39 and 2 at 3.47 Å), 4 Sn at 3.51 Å and 2 Ca at 3.75 Å", "Ca2": "8 Au at 3.08 to 3.59 Å, 4 Sn (1 at 3.25, 2 at 3.30 and 1 at 3.42 Å) and 2 Ca at 3.56 and 3.75 Å", "Au1": "3 Sn (2 at 2.72 and 1 at 2.92 Å), 1 Au at 2.84 Å and 6 Ca (4 at 3.26, 1 at 3.47 and 1 at 3.59 Å)", "Au2": "1 Sn at 2.74 Å, 2 Au at 2.78 Å and 6 Ca at 3.08 to 3.39 Å", "Sn": "4 Au (2 at 2.72, 1 at 2.74 and 1 at 2.92 Å) and 6 Ca at 3.25 to 3.51 Å"}, "shortest_distances_of_other_pairs_Å": {"Sn–Sn": 3.87}, "lowest_mixture_of_other_formulas": [{"formula": "CaAuSn", "space_group": "Pnma", "share_of_atoms": 0.667, "formation_energy_eV_per_atom": -0.802, "structure_is_from": "the Materials Project"}, {"formula": "CaAu2", "space_group": "Imma", "share_of_atoms": 0.333, "formation_energy_eV_per_atom": -0.763, "structure_is_from": "the Materials Project"}], "energy_above_that_mixture_meV_per_atom": 32}, "notes_on_the_results": {"notes": ["The relaxed crystal is itself among the listed phases, one from Alexandria.", "No lower state came from starting with parallel spins."]}, "run_times": {"relaxation_and_ground_state": ["The learned potential PET-MAD, first guess at the structure, which DFT may not use (9 atoms): 11 s on 4 vCPUs (Intel Xeon).", "Our DFT code, r²SCAN single point, 2 runs (9 atoms): 14 s (192 k-points, light settings) and 17 s (50 k-points, spin-polarised) on 4 vCPUs (AMD EPYC).", "Our DFT code, r²SCAN single point, 3 runs (9 atoms): from 9 s (432 k-points) to 11 s (192 k-points, spin-polarised, light settings) on 16 vCPUs (AMD EPYC), summing to 30 s.", "Our DFT code, r²SCAN relaxation (9 atoms, 192 k-points, 5 steps): 13 s on 16 vCPUs (AMD EPYC).", "Our DFT code, r²SCAN single point with band energies (9 atoms, 240 k-points, bands at 264 k-points): 22 s on 16 vCPUs (AMD EPYC).", "Our DFT code, r²SCAN single point with density of states (9 atoms, 100 k-points, 800-point k-mesh for the density of states): 17 s on 16 vCPUs (AMD EPYC).", "Our DFT code, r²SCAN+SOC single point with density of states (9 atoms, 100 k-points, 800-point k-mesh for the density of states): 36 s on 16 vCPUs (AMD EPYC).", "Together these used 34 vCPU-minutes."]}}